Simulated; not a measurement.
{"formula": "C12H11ClN2O", "space_group": "P2_1", "property": "spin–orbit splittings at the band edges", "method": {"name": "r²SCAN with spin–orbit coupling", "program": "dft", "known_error": "In our tests on 11 semiconductors with no atom heavier than tellurium, r²SCAN's split-off energies were typically 5% under the measured ones (in Carrier and Wei, arXiv:cond-mat/0403409), while its gaps are usually too narrow, and its spin splittings have had only one test against measurement (Sakano et al., arXiv:1205.3005)."}, "notes": ["The bands, and so the gap, were made self-consistent with spin–orbit coupling, with no atom moved.", "Coordinates of k are in the reciprocal axes of the conventional cell.", "The remaining notes are on the crystal's structure and ground state.", "In a crystal of molecules, the gap in r²SCAN+rVV10 was typically 35 to 45% narrower than by G₀W₀ in our tests."], "caution": "The crystal's structure or ground state is in some doubt; see the notes after the results.", "structure": {"cell": {"a": 6.887, "b": 6.885, "c": 11.138, "beta": 97.41}, "sites": [["C", "2a", 0.0323, -0.001, 0.1711], ["C", "2a", 0.0094, 0.7007, 0.8521], ["C", "2a", 0.065, 0.3401, 0.3977], ["C", "2a", 0.1472, 0.3495, 0.1813], ["C", "2a", 0.1107, 0.373, 0.5212], ["C", "2a", 0.197, 0.3825, 0.3161], ["C", "2a", 0.2305, 0.9308, 0.2238], ["C", "2a", 0.1915, 0.7519, 0.9059], ["C", "2a", 0.2901, 0.4546, 0.5661], ["C", "2a", 0.3776, 0.4611, 0.3645], ["C", "2a", 0.3381, 0.6062, 0.9347], ["C", "2a", 0.424, 0.5, 0.4873], ["H", "2a", 0.0063, 0.3339, 0.5821], ["H", "2a", 0.0766, 0.7794, 0.6365], ["H", "2a", 0.1008, 0.4879, 0.138], ["H", "2a", 0.2277, 0.7751, 0.2394], ["H", "2a", 0.2801, 0.305, 0.1444], ["H", "2a", 0.2314, 0.9013, 0.9279], ["H", "2a", 0.279, 1.0036, 0.3094], ["H", "2a", 0.3377, 0.9632, 0.1621], ["H", "2a", 0.3275, 0.4807, 0.6623], ["H", "2a", 0.3739, 0.3101, 0.9367], ["H", "2a", 0.4351, 1.064, 0.4811], ["O", "2a", 0.4886, 0.1317, 0.0189], ["N", "2a", 0.1001, 0.3638, 0.8568], ["N", "2a", 0.2778, 0.4207, 0.9057], ["Cl", "2a", 0.4466, 1.0125, 0.7298]], "relaxed_in": "r²SCAN+rVV10", "starting_structure": "a measured one from the Crystallography Open Database"}, "values": {"r²SCAN_gap_without_the_coupling_eV": 3.33, "r²SCAN_gap_with_the_coupling_eV": 3.33, "valence_top_at": "zone-boundary point k = (0.5, 0, 0)", "conduction_bottom_at": "zone-boundary point k = (0, 0, 0.5)", "valence_spin_splitting_meV": 0, "valence_spin_splitting_coefficient_α_eV_Å": "under 0.05", "conduction_spin_splitting_meV": 0, "conduction_spin_splitting_coefficient_α_eV_Å": "under 0.05"}, "ground_state": {"method": "r²SCAN+rVV10", "program": "dft", "energy_above_hull_meV_per_atom": 252, "magnetic_order": "none"}, "notes_on_the_results": {"notes": ["Without the coupling, neither edge is a threefold level that lies clear of the other bands, so no split-off energy is given.", "Spins at the valence edge: the band's two branches lie within 1 meV of each other. Near the zone-boundary point k = (0.5, 0, 0) they have no splitting that is linear in k, or one with a coefficient under 0.05 eV Å. The fit gives about 0.015, which is too small to be resolved here.", "Spins at the conduction edge: the band's two branches lie within 1 meV of each other. Near the zone-boundary point k = (0, 0, 0.5) they have no splitting that is linear in k, or one with a coefficient under 0.05 eV Å.", "The remaining notes are on the crystal's structure and ground state.", "The crystal's relaxation moved far from the starting structure.", "Its volume ends 8% smaller than in the measured structure from which it began. The calculation leaves out thermal and zero-point expansion."]}, "run_times": {"this_property": ["r²SCAN single point, 2 runs (54 atoms): 9 s (18 k-points) and 23 s (90 k-points) on 16 vCPUs (AMD EPYC).", "r²SCAN single point with band energies, 2 runs (54 atoms, 18 k-points): 28 s (bands at 54 k-points) and 29 s (bands at 70 k-points) on 16 vCPUs (AMD EPYC).", "r²SCAN+SOC single point with band energies (54 atoms, 18 k-points, with a search for the band edges over many further k-points): 1.8 min on 16 vCPUs (AMD EPYC).", "Together these used 52 vCPU-minutes."]}}